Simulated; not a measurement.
{"formula": "Ta2Nb2Mn", "space_group": "I4/mmm", "property": "relaxed structure and formation energy", "method": {"name": "r²SCAN", "program": "dft", "known_error": "On alloys and other crystals with few anions or none in our tests, it missed measured formation enthalpies by 0.05 eV per atom and volumes by 1.5% on average. Its competing phases and elements may have used any of our builds. Put on one zero, their energies agreed within 0.13 meV per atom in nine of ten, but about one magnetic run in fifty ended in another state."}, "notes": ["A learned potential took the relaxation's first steps, and DFT finished it. No distortion of lower symmetry was looked for, except any that an order of spins or orbitals brings, so the crystal may be unstable against one.", "The values with spin–orbit coupling rest on a further run, with no atom moved. All the others leave it out.", "The hull is built from a list of measured and predicted phases of these elements, in the same method. Most of those were relaxed by a learned potential and then loosely by DFT, which in a few left the potential's cell as it was.", "In our tests the cohesive energies of 22 transition metals missed by 0.4 eV per atom on average, and a compound carries its elements' errors in proportion.", "The states at the Fermi level are averaged over about 0.1 eV.", "The formation energy is relative to bcc Ta, bcc Nb and antiferromagnetic δ-Mn (lower in r²SCAN than its usual form).", "Our list of phases has no other structure of this formula, so none was compared."], "values": {"formation_energy_eV_per_atom": -0.001, "energy_above_hull_meV_per_atom": 55, "cohesive_energy_eV_per_atom": 6.4, "band_gap_eV": 0.0, "states_at_fermi_level_per_eV_per_atom": 0.75, "unenhanced_sommerfeld_coefficient_mJ_per_K2_per_mol_of_atoms": 1.78, "density_g_per_cm3": 12.18, "volume_Å3_per_atom": 16.43, "magnetic_order": "none", "formation_energy_with_spin_orbit_eV_per_atom": -0.007, "band_gap_with_spin_orbit_eV": 0.0, "states_at_fermi_level_with_spin_orbit_per_eV_per_atom": 0.76, "dimensions_of_bonding": 3, "is_polar": false, "nearest_neighbours_Å": {"Ta–Mn": 2.69, "Nb–Nb": 2.79}, "neighbours": {"Ta": "4 Mn at 2.69 Å, 5 Nb (4 at 2.86 and 1 at 3.44 Å) and 5 Ta (1 at 2.98 and 4 at 3.17 Å)", "Nb": "8 Nb (4 at 2.79 and 4 at 3.17 Å), 5 Ta (4 at 2.86 and 1 at 3.44 Å) and 1 Mn at 3.26 Å", "Mn": "8 Ta at 2.69 Å, 4 Mn at 3.17 Å and 2 Nb at 3.26 Å"}, "lowest_mixture_of_other_formulas": [{"formula": "Ta2Nb3", "space_group": "C2/m", "share_of_atoms": 0.412, "formation_energy_eV_per_atom": -0.005, "structure_is_by_analogy": true}, {"formula": "TaMn", "space_group": "Pm-3m", "share_of_atoms": 0.4, "formation_energy_eV_per_atom": -0.131, "structure_is_by_analogy": true}, {"formula": "Ta3Nb13", "space_group": "Amm2", "share_of_atoms": 0.188, "formation_energy_eV_per_atom": -0.003, "structure_is_from": "Alexandria"}], "energy_above_that_mixture_meV_per_atom": 55}, "structure": {"cell": {"a": 3.167, "c": 16.381}, "sites": [["Ta", "4e", 0, 0, 0.409], ["Nb", "4e", 0, 0, 0.1992], ["Mn", "2a", 0, 0, 0]], "relaxed_in": "r²SCAN", "before_relaxation": {"source": "a calculated one from the Alexandria database", "space_group": "I4/mmm", "cell": {"a": 3.189, "c": 16.41}, "sites": [["Ta", "4e", 0, 0, 0.4085], ["Nb", "4e", 0, 0, 0.1988], ["Mn", "2a", 0, 0, 0]]}}, "notes_on_the_results": {"notes": ["This is the lowest state found from ten collinear starts. With the two compared states relaxed and with the full k-points, this state lies 113 meV per Mn below parallel spins."]}, "run_times": {"relaxation_and_ground_state": ["The learned potential PET-OMat, first guess at the structure, which DFT may not use (5 atoms): 9 s on 4 vCPUs (AMD EPYC).", "r²SCAN single point, 12 runs: from 6 s (5 atoms, 512 k-points, light settings) to 49 s (10 atoms, 200 k-points, spin-polarised, light settings) on 4 vCPUs (AMD EPYC), summing to 3.1 min.", "r²SCAN single point, 3 runs (spin-polarised, light settings): from 10 s (10 atoms, 196 k-points) to 27 s (20 atoms, 128 k-points) on 16 vCPUs (AMD EPYC), summing to 50 s.", "r²SCAN relaxation, 3 runs (5 atoms): from 11 s (576 k-points, 5 steps) to 14 s (512 k-points, spin-polarised, 2 steps) on 4 vCPUs (AMD EPYC), summing to 39 s.", "r²SCAN relaxation, 2 runs (5 atoms, spin-polarised): 12 s (512 k-points, 7 steps) and 13 s (1,125 k-points, 5 steps) on 16 vCPUs (AMD EPYC).", "r²SCAN single point, 3 runs (5 atoms, spin-polarised, light settings): from 15 s (324 k-points) to 19 s (392 k-points) on 4 vCPUs (AMD EPYC), summing to 52 s.", "r²SCAN single point with band energies (5 atoms, 576 k-points, bands at 255 k-points): 12 s on 4 vCPUs (AMD EPYC).", "r²SCAN single point with density of states (5 atoms, 243 k-points, 1,944-point k-mesh for the density of states): 9 s on 4 vCPUs (AMD EPYC).", "r²SCAN+SOC single point with density of states (5 atoms, 243 k-points, 1,944-point k-mesh for the density of states): 10 s on 16 vCPUs (AMD EPYC).", "Together these used 43 vCPU-minutes."]}}